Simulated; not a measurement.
{"formula": "KGaZrCl6", "space_group": "P4_2nm", "property": "orbital make-up of the electronic states", "method": {"name": "r²SCAN+rVV10, with Löwdin's projections of the states", "program": "our DFT code", "known_error": "In our tests on 61 crystals, our DFT code and VASP agreed within 0.05 eV on a centre and 1 point on a share nine times in ten, but another choice of orbitals often changes a share by 10 to 60% of itself, and typically moves a centre by 0.1 eV, or by 0.3 for an early metal's d and 0.7 for a metal's p."}, "notes": ["Our DFT code projects the states on free atoms' orbitals, made orthogonal by Löwdin's method, and our own script averages over energy, so counts and shares are approximate.", "A shell's centre is the mean energy of the middle 80% of its filled states, over all its element's atoms, and its marks are the means around their 10% and 90% points. Its count includes its share of the bonds, so a formally empty shell has one too.", "Energies are from the valence-band top, and states are counted down to −17 eV. A shell may have gaps between its marks, so its centre is a mean and needn't be a level. Weight in a distant band can pull a mark far out, and the centre too.", "The shares of the highest filled and the lowest empty state are means over any states that are degenerate with them. Those within 0.3 eV can differ, since a flatter band nearby can outweigh that state.", "The rest of the states lies in shells that aren't named, such as most elements' outer s, or in no orbital, as between the atoms. Most metals' empty p shells aren't projected on, so their neighbours' counts and shares take in part of that weight.", "The remaining notes are on the crystal's structure and ground state.", "The gap of a halide in r²SCAN+rVV10 is typically 25 to 35% too narrow, by our tests."], "structure": {"cell": {"a": 6.687, "c": 12.519}, "sites": [["K", "2a", 0, 0, 0], ["Ga", "2a", 0, 0, 0.3337], ["Zr", "2a", 0, 0, 0.6614], ["Cl", "4c", 0.1782, 0.1782, 0.514], ["Cl", "4c", 0.1869, 0.1869, 0.7994], ["Cl", "4c", 0.2397, 0.2397, 0.1633]], "relaxed_in": "r²SCAN+rVV10", "starting_structure": "a calculated one from the Alexandria database"}, "values": {"filled_shells": {"K 3p": {"electrons_per_atom": 6.0, "centre_eV": -12.04, "lower_mark_eV": -12.1, "upper_mark_eV": -12.0}, "Ga 4s": {"electrons_per_atom": 1.9, "centre_eV": -2.26, "lower_mark_eV": -4.6, "upper_mark_eV": -0.1}, "Ga 4p": {"electrons_per_atom": 0.8, "centre_eV": null, "lower_mark_eV": null, "upper_mark_eV": -1.8}, "Zr 4d": {"electrons_per_atom": 2.4, "centre_eV": null, "lower_mark_eV": null, "upper_mark_eV": -2.2}, "Cl 3p": {"electrons_per_atom": 5.4, "centre_eV": -2.29, "lower_mark_eV": -3.7, "upper_mark_eV": -1.2}}, "shares_within_0.3_eV_of_the_valence_band_top_percent": {"Cl 3p": 47, "Ga 4s": 45, "Zr 4d": 4, "Ga 4p": 1, "the rest": 3}, "shares_within_0.3_eV_of_the_conduction_band_bottom_percent": {"Zr 4d": 76, "Cl 3p": 15, "Ga 4p": 4, "the rest": 5}, "shares_of_the_highest_filled_state_percent": {"Cl 3p": 50, "Ga 4s": 44, "Zr 4d": 4, "the rest": 3}, "shares_of_the_lowest_empty_state_percent": {"Zr 4d": 78, "Cl 3p": 11, "Ga 4p": 8, "the rest": 4}}, "ground_state": {"method": "r²SCAN+rVV10", "program": "our DFT code", "energy_above_hull_meV_per_atom": 79, "magnetic_order": "none"}, "notes_on_the_results": {"notes": ["Part of Ga 4p lies far down, among the s bands, which pull its lower mark down to −14.6 eV, and can pull its centre too, which comes out at −5.12 eV, so neither is given as a value.", "Part of Zr 4d lies far down, among the s bands, which pull its lower mark down to −12.5 eV, and can pull its centre too, which comes out at −3.93 eV, so neither is given as a value.", "The highest energy at which K 3p holds most of the states is −11.98 eV, and the next band begins 7.30 eV above that."]}, "run_times": {"this_property": ["Our DFT code, r²SCAN+rVV10 single point with density of states (18 atoms, 48 k-points, 405-point k-mesh for the density of states): 69 s on 16 vCPUs (Intel Xeon)."]}}